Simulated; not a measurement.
{"formula": "BaSr2Fe2O6", "space_group": "I4/mmm", "property": "lattice thermal conductivity", "of": {"temperature_K": 300}, "method": {"name": "the phonons' Boltzmann equation with three-phonon, four-phonon and isotope scattering but none by spins, and wave-like tunnelling between branches, on forces from r²SCAN+U", "program": "The DFT code, phono3py 4.13 and FourPhonon 1.3, with our own scripts for the force constants", "known_error": "In our test of r²SCAN near 300 K on 44 crystals that are bonded in three dimensions, it lay typically 13% above single crystals' measured values and 50% above polycrystals', and one in ten was off by a factor of 2. None of those was a metal or a magnet, or held hydrogen."}, "notes": ["The crystal is taken as perfectly ordered, and any mixing of its elements on one kind of site, as in a solid solution, would usually lower the conductivity, and greatly if their masses differ widely.", "The conductivity is a mean over directions, for the perfect lattice as it is at 0 K, whether or not that survives to this temperature.", "The force constants were fitted to the forces in 42 randomly displaced supercells, with Born charges found by perturbation theory with PBEsol+U, on the crystal as relaxed in that, with a U of 3.5 eV on Fe.", "The strongest bonds set the cubic forces' share, which says little of a loosely held atom.", "The carriers' medians are weighted by the heat that each mode carries, and that of the free path needn't be the product of the other two. These medians follow whichever modes still carry the heat, so more scattering can raise them.", "Branches are counted from the lowest at each wavevector.", "The phonons' mesh has 726 wavevectors, and a listed mode's share of the heat is that of all its equivalent wavevectors together. The modes nearest Γ also stand for the longer waves that the mesh misses, so their shares, and those of the lowest frequencies, depend on the mesh.", "Tunnelling between branches is in the conductivity, and is left out of the shares of the heat and of the medians.", "An element's sites are numbered in the order in which the structure lists them.", "The heat capacity and the diffusivity too are the vibrations' alone.", "Wavevectors q are in the reciprocal axes of the conventional cell.", "The remaining notes are on the crystal's structure and ground state.", "In our tests on oxides, the gap in r²SCAN with a U missed measured ones by 0.5 eV on average, and was about as often too wide as too narrow.", "r²SCAN+U can choose the wrong magnetic order, or give one to a crystal that really has none."], "structure": {"cell": {"a": 3.929, "c": 20.738}, "sites": [["Ba", "2a", 0, 0, 0], ["Sr", "4e", 0, 0, 0.1823], ["Fe", "4e", 0, 0, 0.3912], ["O", "4e", 0, 0, 0.3008], ["O", "8g", 0, 0.5, 0.0915]], "relaxed_in": "r²SCAN+U (U = 2.5 eV on Fe)", "starting_structure": "a calculated one from the Open Quantum Materials Database"}, "values": {"conductivity_W_per_m_K": 4.3, "conductivity_by_axis_W_per_m_K": {"a": 4.5, "b": 4.5, "c": 3.9}, "isotopically_pure_conductivity_W_per_m_K": 4.3, "conductivity_in_100_nm_grains_W_per_m_K": 3.3, "conductivity_by_axis_within_one_100_nm_grain_W_per_m_K": {"a": 3.7, "b": 3.7, "c": 2.6}, "frequency_below_which_heat_is_carried_in_100_nm_grains_cm-1": {"50%": 84, "90%": 349}, "percent_of_heat_by_the_lowest_three_branches_in_100_nm_grains": 52, "lattice_thermal_diffusivity_mm2_per_s": 1.8, "isochoric_heat_capacity_MJ_per_m3_K": 2.4, "heat_carriers": {"median_free_path_nm": 21, "median_speed_km_per_s": 3.0, "median_lifetime_ps": 6.5, "percent_of_heat_capacity_that_carries_half_the_heat": 1.1}, "frequency_below_which_heat_is_carried_cm-1": {"50%": 70, "90%": 313}, "percent_of_heat_by_frequency_cm-1": {"0 to 50": 32, "50 to 100": 38, "100 to 150": 8, "150 to 200": 3, "200 to 250": 3, "250 to 300": 5, "300 to 350": 4, "350 to 400": 2, "400 to 450": 3, "over 450": 2}, "percent_of_heat_by_branch": {"1": 22, "2": 20, "3": 20, "4": 3, "5": 6, "6": 1, "7 to 33": 28}, "modes_that_carry_the_most_heat": [{"branch": 3, "at": "q = (1/11, 0, 1/3)", "equivalent_wavevectors": 8, "frequency_cm-1": 53, "speed_km_per_s": 5.5, "lifetime_ps": 15, "percent_of_heat": 5.4}, {"branch": 3, "at": "q = (0, 0, 1/3)", "equivalent_wavevectors": 2, "frequency_cm-1": 34, "speed_km_per_s": 6.2, "lifetime_ps": 40, "percent_of_heat": 3.6}, {"branch": 2, "at": "q = (1/11, 0, 1/3)", "equivalent_wavevectors": 8, "frequency_cm-1": 35, "speed_km_per_s": 3.6, "lifetime_ps": 18, "percent_of_heat": 2.8}, {"branch": 3, "at": "q = (1/11, 0, 0)", "equivalent_wavevectors": 4, "frequency_cm-1": 41, "speed_km_per_s": 5.1, "lifetime_ps": 14, "percent_of_heat": 2.7}, {"branch": 1, "at": "q = (1/11, 0, 0)", "equivalent_wavevectors": 4, "frequency_cm-1": 25, "speed_km_per_s": 3.3, "lifetime_ps": 34, "percent_of_heat": 2.7}, {"branch": 3, "at": "q = (1/11, 1/11, 1/3)", "equivalent_wavevectors": 8, "frequency_cm-1": 73, "speed_km_per_s": 5.3, "lifetime_ps": 8.5, "percent_of_heat": 2.5}, {"branch": 2, "at": "q = (1/11, 0, 0)", "equivalent_wavevectors": 4, "frequency_cm-1": 31, "speed_km_per_s": 3.9, "lifetime_ps": 21, "percent_of_heat": 2.4}, {"branch": 2, "at": "q = (0, 0, 1/3)", "equivalent_wavevectors": 2, "frequency_cm-1": 17, "speed_km_per_s": 3.2, "lifetime_ps": 92, "percent_of_heat": 2.1}], "heat_capacity_weighted_anharmonic_linewidth_percent_of_frequency": 3.4, "cubic_forces_at_classical_thermal_displacements_percent_of_harmonic": 16, "four_phonon_percent_of_heat_carrying_phonons_scattering": 10, "tunnelling_percent_of_conductivity": 9}, "ground_state": {"method": "r²SCAN+U", "program": "dft", "energy_above_hull_meV_per_atom": 29, "magnetic_order": "antiferromagnetic"}, "notes_on_the_results": {"notes": ["The forces are those of the antiferromagnetic state that was calculated, at 0 K. Its spins then have less symmetry than the crystal, so the fit averages the force constants over their domains, and misses the harmonic forces by 0.8%. Heat that the spins carry is left out, and so is their scattering of phonons. That scattering would lower the lattice's part, above all where the spins are disordered. In our test at 300 K, MnF₂, MnO and MnTe, and NiO and Fe₂O₃ with a U, came out at 0.7 to 1.4 times their measured conductivities, but Cr₂O₃ at 3.4 times.", "The conductivity would be 12% higher without four-phonon scattering, and 1% lower in the relaxation-time approximation.", "Our own correction for the longest sound waves, which phono3py's mesh samples poorly, gives 11% of the conductivity.", "The grains' walls are taken to scatter every phonon. The conductivity in grains includes 0.38 W/(m K) of tunnelling, which was calculated again with the walls' scattering added to the modes' widths. The values by axis within one grain include tunnelling.", "Tunnelling isn't calculated again for the mean values without four-phonon scattering and with one isotope of each element, but is held at 0.38 W/(m K).", "By the fitted force constants, the lowest optical mode at Γ is 82 cm⁻¹, moving the atoms mostly perpendicular to c, with 69% of its kinetic energy on Sr and 22% on Fe; and the lowest mode of the waves that double the cell, at the zone-boundary point q = (0, 0, 1), is 47 cm⁻¹, moving the atoms mostly perpendicular to c, with 45% of its kinetic energy on Ba, 21% on Sr, 19% on Fe and 15% on O (13% on O2). A mode can be low because its atoms are heavy, so these shares needn't show which atom is held most loosely.", "A separate calculation of its harmonic spectrum, by frozen waves, found no imaginary mode at its own wavevectors."]}, "run_times": {"this_property": ["Drawing of randomly displaced supercells: 2 s on 4 vCPUs (Intel Xeon).", "r²SCAN+U single point, 46 runs (spin-polarised): from 20 s (66 atoms, 6 k-points) to 2.8 min (110 atoms, 12 k-points) on 16 vCPUs, summing to 44 min.", "PBEsol+U single point (22 atoms, 32 k-points, spin-polarised): 17 s on 4 vCPUs (Intel Xeon).", "PBEsol+U single point (22 atoms, 128 k-points, spin-polarised): 14 s on 16 vCPUs (Intel Xeon).", "PBEsol+U relaxation (22 atoms, 32 k-points, spin-polarised, 7 steps): 15 s on 16 vCPUs (Intel Xeon).", "PBEsol+U single point with band energies, 2 runs (22 atoms, 128 k-points, spin-polarised): 16 s (bands at 28 k-points) and 27 s (bands at 56 k-points) on 16 vCPUs (Intel Xeon).", "PBEsol+U DFPT permittivity and Born charges with their ground state (22 atoms, 48 k-points, further k-points of its own for the field's response, spin-polarised): 43 s on 16 vCPUs (Intel Xeon).", "phono3py and FourPhonon, phonon Boltzmann transport with three-phonon scattering and randomly sampled four-phonon processes, after a fit of force constants to given forces (11 atoms, 726 three-phonon q-points): 4.5 min on 16 vCPUs (AMD EPYC).", "Together these used 13 vCPU-hours."]}}